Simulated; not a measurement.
{"formula": "VS2", "space_group": "P6_3mc", "property": "magnetocrystalline anisotropy and orbital moments", "method": {"name": "r²SCAN with spin–orbit coupling, in the projected form, by second variation, summed by tetrahedra", "program": "dft", "known_error": "On 20 ferromagnetic metals in our tests, given their measured structures and orders, it had the measured easy direction for 16 and the anisotropy constant within a factor of two for 10, but another order can reverse its sign. r²SCAN has no unique form for spins that can tilt. On 60 random magnets with small cells, in the DFT code but with smearing, older PAW data and coarser k-meshes, the spin–orbit part in its multicollinear form, which we trust less, differed from the projected form's by a median of 21%, and had the other sign for 6. In the projected form, second variation came within 10% of self-consistent runs for 56 of the 58 of those that had both."}, "notes": ["The anisotropy is for 0 K, and includes the dipolar energy. We haven't tested the orbital moments against measurements.", "An element's sites are numbered as they come in the structure.", "The remaining notes are on the crystal's structure and ground state.", "r²SCAN+rVV10 can give a metal moments that are too large, or that the real one lacks, and can choose the wrong order."], "caution": "The crystal's structure or ground state is in some doubt; see the notes after the results.", "structure": {"cell": {"a": 3.253, "c": 11.69}, "sites": [["V", "2b", "1/3", "2/3", 0], ["S", "2a", 0, 0, 0.122], ["S", "2b", "1/3", "2/3", 0.3783]], "relaxed_in": "r²SCAN+rVV10", "starting_structure": "a calculated one from the Alexandria database"}, "values": {"anisotropy_constant_MJ_per_m3": -0.38, "anisotropy_energy_meV_per_magnetic_atom": -0.13, "easy_plane_at_right_angles_to": "c", "direction_is_clear_of_the_k_point_error": true, "field_that_turns_it_out_of_the_plane_T": 4.4, "spin_magnetisation_T": 0.22, "orbital_moments_μB": {"spins along c": {"V": -0.014, "S2": 0.002, "S1": 0.002}, "spins along a": {"V": -0.019, "S2": 0.002, "S1": 0.002}}}, "ground_state": {"method": "r²SCAN+rVV10", "program": "dft", "energy_above_hull_meV_per_atom": 30, "magnetic_order": "ferromagnetic", "kind_of_order_is_decided_in_this_method": false}, "notes_on_the_results": {"notes": ["Spin–orbit coupling is added to the collinear state by second variation. In r²SCAN the spin moments within atomic spheres are V 1.05, S2 −0.10, S1 −0.11 μB.", "The spins lie in the plane at right angles to c. Along c they cost 0.127 meV per magnetic atom more, so K = −0.379 MJ/m³, to within about 0.017 from the k-points and how they are summed.", "In meV per magnetic atom, the energy along a less that along c is made of −0.106 from spin–orbit coupling in second variation with smearing, −0.011 from removing the smearing and −0.009 from the dipolar fields between the atoms (without a sample's shape). Half the change in each element's spin–orbit energy is V −0.033, S −0.070. That splits what two elements cause together equally between them, and would add up to the first part if second order were exact.", "Orbital moments are means over a site's atoms, projected on orthogonalised (Löwdin) atomic orbitals, in second variation, and positive where parallel to the atom's spin.", "As a magnet it has no easy axis, and so no magnetic hardness.", "The dipolar part is summed over the spin density of the run without spin–orbit coupling. It leaves out each atom's field on itself, taking an atom to be all the points that lie nearest to it. With touching spheres as the atoms, it would be −0.008 meV per magnetic atom, in place of −0.009.", "In its projected form, r²SCAN sees the spin density only along the direction that is being tested, so a tilt of the spins away from that direction has no exchange field.", "The finest k-mesh has 4,608 points. The directions' energies are summed on it by tetrahedra, which have no smearing but converge more slowly with the k-mesh. The density, the spin and orbital moments and the elements' shares have a Gaussian smearing of 0.1 eV. The PAW data and the cutoff, of 429 eV, are the defaults of the DFT code.", "The remaining notes are on the crystal's structure and ground state.", "The crystal's relaxation began in space group Cmc2_1 with 6 atoms in the primitive cell, and ended within 0.03 Å of the higher symmetry of space group P6_3mc.", "Another structure of this formula, one from the Materials Project in space group P6_3/mmc, lies 16 meV per atom below the crystal.", "The magnetic order is undecided, since the lowest states are too close to rank with confidence.", "The V ions lie on a symmetry axis and, by a rough count from the net moment, may have their d level partly filled, and no run started from a Jahn–Teller distortion that alternates from ion to ion. So r²SCAN+rVV10 could have missed a gap that needs such a distortion, or an order of the orbitals or charges.", "The ground state's bands, in r²SCAN+rVV10, touch or overlap only slightly, and that functional can close a real gap."]}, "run_times": {"this_property": ["r²SCAN single point (6 atoms, 576 k-points, spin-polarised): 24 s on 4 vCPUs (Intel Xeon).", "NumPy and SciPy, dipolar sum over the spin density: 4 s on 4 vCPUs (Intel Xeon).", "r²SCAN single point with force-theorem magnetic anisotropy, continued from the converged state (6 atoms, 576 k-points, 4,608-point k-mesh for the non-self-consistent bands, spin-polarised): 2.5 min on 4 vCPUs (Intel Xeon).", "Together these used 12 vCPU-minutes."]}}